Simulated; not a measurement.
{"formula": "Sb2O(SO4)(TeO3)", "space_group": "P-1", "property": "electric field gradients and quadrupole couplings", "method": {"name": "r²SCAN", "program": "dft", "known_error": "In our tests on 74 crystals, 83 quadrupole couplings of various elements lay typically 10% from the measured ones, and within 25% four times in five, though small ones can be far off."}, "notes": ["The gradients are for atoms at rest. Vzz is the tensor's principal value of largest size. A coupling is the size of eQVzz/h, for the isotope's tabulated quadrupole moment Q (Stone, IAEA, INDC(NDS)-0833, 2021). A site's number counts its element's sites in the structure's order.", "Spin–orbit coupling is left out, which can move the gradients at and beside Sb and Te. In our tests it moved some heavy elements' by next to nothing, and Bi's in Bi₂Se₃ by over half.", "The remaining notes are on the crystal's structure and ground state.", "The gap in r²SCAN is typically 20 to 30% too narrow, by our tests."], "caution": "Some of these results are doubtful; see the notes after them.", "structure": {"cell": {"a": 5.631, "b": 7.328, "c": 9.638, "alpha": 96.9, "beta": 90.74, "gamma": 110.42}, "sites": [["Sb", "2i", 0.1509, 0.1256, 0.1936], ["Sb", "2i", 0.1514, 0.8353, 0.5015], ["Te", "2i", 0.2194, 0.5348, 0.7677], ["S", "2i", 0.3991, 0.7492, 0.1104], ["O", "2i", 0.0555, 0.0337, 0.3819], ["O", "2i", 0.0593, 0.7039, 0.7036], ["O", "2i", 0.1468, 0.3818, 0.5853], ["O", "2i", 0.276, 0.861, 0.2103], ["O", "2i", 0.2671, 0.5385, 0.1165], ["O", "2i", 0.3312, 0.1895, 0.8469], ["O", "2i", 0.3629, 0.7954, 0.9666], ["O", "2i", 0.4685, 0.3117, 0.2973]], "relaxed_in": "r²SCAN", "starting_structure": "a calculated one from the Open Quantum Materials Database"}, "values": {"sites": {"Sb1": {"Vzz_1e21_V_per_m2": -36.9, "asymmetry": 0.33, "Vzz_axis": "at 46° to its shortest bond (to O)", "isotope": "121Sb", "quadrupole_coupling_size_MHz": 485, "highest_NQR_line_MHz": 142}, "Sb2": {"Vzz_1e21_V_per_m2": -36.9, "asymmetry": 0.43, "Vzz_axis": "at 44° to its shortest bond (to O)", "isotope": "121Sb", "quadrupole_coupling_size_MHz": 485, "highest_NQR_line_MHz": 141}, "Te": {"Vzz_1e21_V_per_m2": -46.4, "asymmetry": 0.21}, "S": {"Vzz_1e21_V_per_m2": 2.3, "asymmetry": 0.86, "isotope": "33S", "quadrupole_coupling_size_MHz": 3.86, "highest_NQR_line_MHz": 2.15}, "O1": {"Vzz_1e21_V_per_m2": -9.65, "asymmetry": 0.3, "isotope": "17O", "quadrupole_coupling_size_MHz": 5.97, "highest_NQR_line_MHz": 1.76}, "O2": {"Vzz_1e21_V_per_m2": -10.0, "asymmetry": 0.98, "isotope": "17O", "quadrupole_coupling_size_MHz": 6.22, "highest_NQR_line_MHz": 1.65}, "O3": {"Vzz_1e21_V_per_m2": 11.5, "asymmetry": 0.56, "isotope": "17O", "quadrupole_coupling_size_MHz": 7.09, "highest_NQR_line_MHz": 2.02}, "O4": {"Vzz_1e21_V_per_m2": 13.9, "asymmetry": 0.33, "isotope": "17O", "quadrupole_coupling_size_MHz": 8.6, "highest_NQR_line_MHz": 2.53}, "O5": {"Vzz_1e21_V_per_m2": 13.1, "asymmetry": 0.15, "isotope": "17O", "quadrupole_coupling_size_MHz": 8.08, "highest_NQR_line_MHz": 2.41}, "O6": {"Vzz_1e21_V_per_m2": 13.1, "asymmetry": 0.08, "isotope": "17O", "quadrupole_coupling_size_MHz": 8.12, "highest_NQR_line_MHz": 2.43}, "O7": {"Vzz_1e21_V_per_m2": 13.4, "asymmetry": 0.14, "isotope": "17O", "quadrupole_coupling_size_MHz": 8.32, "highest_NQR_line_MHz": 2.49}, "O8": {"Vzz_1e21_V_per_m2": 12.1, "asymmetry": 0.47, "isotope": "17O", "quadrupole_coupling_size_MHz": 7.49, "highest_NQR_line_MHz": 2.16}}}, "ground_state": {"method": "r²SCAN", "program": "dft", "energy_above_hull_meV_per_atom": 0, "magnetic_order": "none"}, "notes_on_the_results": {"notes": ["By Löwdin's projections, Sb1's p orbital along the axis of Vzz holds 0.76 electrons, and the two across it 0.48 each on average; Sb2's p orbital along the axis of Vzz holds 0.81 electrons, and the two across it 0.50 each on average. These counts move charge from anions to cations, so they compare only between sites with like neighbours, and to about 0.03 electron. In our tests such counts followed large changes of a gradient, but not always those of about 10%.", "Where the asymmetry is near 1, Vzz's sign and axis say little."]}, "run_times": {"this_property": ["r²SCAN single point with electric field gradients (24 atoms, 120 k-points): 16 s on 16 vCPUs (AMD EPYC).", "r²SCAN single point (24 atoms, 120 k-points): 22 s on 16 vCPUs (AMD EPYC).", "Together these used 10 vCPU-minutes."]}}